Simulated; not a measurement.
{"formula": "ScCo5", "space_group": "P6/mmm", "property": "magnetic ground state among collinear orders", "method": {"name": "r²SCAN", "program": "dft", "known_error": "On metals of V to Ni other than oxides and halides in our tests, it told rightly whether a magnet has a net moment or is an antiferromagnet in 82 of 96, made strong magnets' net moments 14% too large on average, and gave moments to 13 of 22 that have no magnetic order. Its competing phases and elements may have used any of our builds. Put on one zero, their energies agreed within 0.13 meV per atom in nine of ten, but about one magnetic run in fifty ended in another state."}, "notes": ["The moments are spins alone, and a site's is that within a sphere whose radius is about 0.4 of its atom's shortest bond.", "A label such as Co1 counts that element's sites, in the structure's order.", "Moments that are too large can reverse the polarisation's sign, as they do in iron.", "r²SCAN puts the magnetic metals Cr, Fe and Co too low in energy beside many of their compounds, so one that has been made can seem unstable, most of all where that element is among its competing phases.", "In our tests r²SCAN made most magnetic metals' net moments too large, a few by over half. A weak moment can be several times too large, and even a large one may not be real."], "caution": "Some of these results are doubtful; see the notes after them.", "values": {"magnetic_order": "ferromagnetic", "kind_of_order_is_decided_in_this_method": true, "net_moment_μB_per_formula_unit": 7.85, "magnetisation_T": 1.18, "site_moments_μB": {"Sc": -0.38, "Co1": 1.81, "Co2": 1.87}, "spin_polarisation_at_fermi_level_percent": -57, "list_of_orders": [{"order": "parallel spins", "energy_meV_per_magnetic_atom": 0}, {"order": "spins opposed in half of the Co2–Co2 pairs at 2.37 Å, none of the Co1–Co2 pairs at 2.40 Å and none of the Co1–Co1 pairs at 2.74 Å", "energy_meV_per_magnetic_atom": 130}, {"order": "spins opposed in none of the Co2–Co2 pairs at 2.37 Å, half of the Co1–Co2 pairs at 2.40 Å and none of the Co1–Co1 pairs at 2.74 Å", "energy_meV_per_magnetic_atom": 180}, {"order": "spins opposed in all of the Co2–Co2 pairs at 2.37 Å, none of the Co1–Co2 pairs at 2.40 Å and none of the Co1–Co1 pairs at 2.74 Å", "energy_meV_per_magnetic_atom": 197}]}, "structure": {"cell": {"a": 4.77, "c": 3.952}, "sites": [["Sc", "1a", 0, 0, 0], ["Co", "2c", "1/3", "2/3", 0], ["Co", "3g", 0.5, 0, 0.5]], "relaxed_in": "r²SCAN", "starting_structure": "a calculated one from the Alexandria database"}, "ground_state": {"method": "r²SCAN", "program": "dft", "energy_above_hull_meV_per_atom": 41}, "notes_on_the_results": {"notes": ["By their coarse meshes of k-points, the list's energies can be several meV off.", "The polarisation is averaged over about 0.1 eV, and is negative since it favours the minority spin.", "The opposed moments on Sc are too small to count in the order's name, and over 0.5 μB they would make it ferrimagnetic.", "This is the lowest state found from 19 collinear starts. The list's distances and energies, per Co, are from rougher runs with fewer k-points, on the structure relaxed from parallel spins. With the two compared states relaxed and with the full k-points, the best other state lies 108 meV per Co higher. The list leaves out further states, from +214 up.", "In its magnetic order, a distortion strains the crystal by up to 1.2% and shifts atoms by up to 0.04 Å, which is averaged out in the structure that is given.", "The search for the ground state has two passes, and its times and messages cover both. That descent is used where it ends clearly lower. The competing phases had no such descent, so a magnetic one may have a lower state too, which would raise the crystal against it. Other runs, those with parallel spins too, may have ended in higher fillings of the orbitals with no warning, so the differences between the magnetic orders can be off either way.", "The filling of the orbitals can lower the symmetry, and so split sites and k-points that would be equivalent. The space group, polarity and names of k-points here are those of the structure with any slight distortion averaged out. To within 0.01 Å, the relaxed atoms themselves have the space group Cmmm."]}}